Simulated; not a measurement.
{"fragment": "SiHCl2", "formula": "SiHCl2", "covered_by": "iPr-dad*, 1 in the cell, or 0.7 a nm²", "abbreviations": {"iPr-dad": "1,4-diisopropyl-1,4-diazabutadiene, C8H16N2"}, "face": "CoSi₂(111)", "about": "Part of a network of reactions for the thermal atomic layer deposition of CoSi2 on itself. The slab was cut from the crystal at rev-vdW-DF2's lattice (a = 5.349 Å), and is 10.7 Å thick, with its lowest 50% of atoms held and Si outermost. In rev-vdW-DF2 it had the lowest surface energy of 18 endings of 9 low-index faces that aren't polar, each in its smallest cell, at chemical potentials midway between those of the film's equilibria with its two neighbouring solids. In rev-vdW-DF2's tests of this slab with Cl, CO and an adatom, a finer k-mesh than the energies' moved an energy of adsorption by up to 0.02 eV (1.6%), a wider cell (where the site was the same) by 0.01 eV (1.2%), and more held layers by 0.09 eV (7.5%), where the percentages are of those energies' mean size.", "method": "Plane-wave PAW DFT in our DFT code. rev-vdW-DF2 made the structures and vibrations, from starts that learned potentials proposed, and r²SCAN+rVV10, optB88-vdW and RPBE are single points on those structures. optB88-vdW is close kin to rev-vdW-DF2, so their agreement shows little. RPBE has no dispersion, so it binds large fragments too weakly, to the slab and to each other. A star marks what is adsorbed. Energies are electronic, with no zero-point energy unless they say so. PET-MAD ran with D3 dispersion. The slab is Co48Si96, with its lowest 72 atoms held, in a cell of 1.49 nm² by 27.5 Å, with a dipole correction. Its k-mesh is 2×2 shifted for structures and 3×3 shifted for energies, which are extrapolated from a Gaussian smearing of 0.2 eV. Each energy had a search for lower electronic states. rev-vdW-DF2's also tested for a magnet, and the other methods have spin only where it found one. In a bond or a structure the slab's atoms are marked (s) and the layer's (l), and z is from the slab's highest atom under the layer alone. Atoms count as bonded within 1.22 times the sum of their covalent radii plus 0.1 Å, and hollows of different stacking aren't told apart. Wavenumbers are with the slab held still, so by the reduced mass the stretch of a bond to one of its atoms is too low, by up to about half where that atom is much the lighter. The layer is held still too, so the stretch of a heavy atom's bond to one of its light atoms can be several times too low. The layer's copies are spectators, and whatever the equation names is added to them. Every structure has that same count, which stay whole on the slab but are arranged anew, and its energy is taken against the layer alone, as its own search arranged it, which needn't be the lowest way. What is added can squeeze the spectators into the rest of a small cell, which can cost more than on a wide face at this coverage. Only a metal atom that is added, bare or in a complex, may bond to spectators, and not if one of its ligands is their like. Any other bond to one counts as another species, and so as another step. Whether such a layer would form, or last at a process's temperature, isn't tested here.", "the_layer_alone_in_rev-vdW-DF2": {"copies_by_their_bonds": {"N to 1 Co and 1 Si (×2)": 1}}, "known_errors": ["Against 9 binding energies of H, O and small molecules on Ru, Rh and Ir, derived from measurements, the mean absolute error was 0.33 eV (29% of the mean size) in rev-vdW-DF2, 0.49 (43%) in r²SCAN+rVV10, 0.33 (29%) in optB88-vdW and 0.29 (25%) in RPBE. In rev-vdW-DF2, all of them were too strong. RPBE's error is mostly that of NH₃ and two alkanes, which it binds too weakly or not at all. In rev-vdW-DF2, 7 differences between them of over 0.2 eV (0.61 on average) were 25% off, and 100% had the right sign. So rev-vdW-DF2 missed our pass mark (0.2 eV and 25%, with differences under 50% off and 85% right in sign). Trends between faces are barely tested. No measured case had a halogen, a precursor or a large ligand, or was on Mo or a compound.", "That check is of clean faces. Among spectators only two values were checked, water's binding among O on Ru and CO's barrier to burning among O on Rh (with 0.44 of a layer, against the measured 0.5), and the mean absolute error was 0.18 eV (20% of the mean size) in rev-vdW-DF2, 0.33 (37%) in r²SCAN+rVV10, 0.18 (21%) in optB88-vdW and 0.27 (30%) in RPBE. These are too few for a pass.", "A lower arrangement may exist. A fragment that is no step's reactant has seldom had such a start.", "Of 161 random states and tops on covered faces, a search twice as long from another seed found one lower by over 0.1 eV for 29 (18%), by 1.12 eV at most, and only a higher one for 25. It found one for 1 of the 2 that had none.", "In 14 random cases with no spin in the narrower cells, VASP's r²SCAN+rVV10 gave the saddles' heights over their two ends within 0.008 eV of this program's on average (1.0% of their mean size), and 0.04 eV at worst."], "search": "The learned potential PET-MAD relaxed 68 starts, and then 32 changes to the lowest. Another learned potential relaxed the lowest again. DFT relaxed 4 of the proposed structures.", "reaction": "2 HCl(g) + SiH4(g) → SiHCl2* + 2.5 H2(g)", "its_energy_eV": {"covered": {"rev-vdW-DF2": -2.87, "r²SCAN+rVV10": -3.06, "optB88-vdW": -2.91, "RPBE": -1.86, "range": "1.20 eV, 45% of their mean size (0.19 eV without RPBE)", "signs": "agree"}, "clean": {"rev-vdW-DF2": -2.63, "r²SCAN+rVV10": -2.8, "optB88-vdW": -2.65, "RPBE": -1.74}}, "rise_from_the_clean_face_eV": {"rev-vdW-DF2": -0.23, "r²SCAN+rVV10": -0.26, "optB88-vdW": -0.26, "RPBE": -0.12, "range": "0.14 eV, 64% of their mean size (0.03 eV without RPBE)", "signs": "agree"}, "in_rev-vdW-DF2": {"bonded": "Si to 1 Co and 2 Si", "bonded_on_the_clean_face": "Si to 1 Co and 2 Si", "bonds_to_the_slab_Å": {"Si2–Co(s)": [2.29], "Si2–Si(s)": [2.84, 2.85]}, "own_bonds_Å": {"Cl1–Si2": 2.13, "Si2–H3": 1.5, "Si2–Cl4": 2.13}, "bader_charge_e": -0.21, "bader_charges_e": {"Cl1": -0.75, "Si2": 1.93, "H3": -0.64, "Cl4": -0.75}, "work_function_eV": {"the_layer_alone": 4.18, "with_it": 4.61}, "wavenumbers_cm-1": "38 44 66 121 123 187 271 434 447 739 760 2093", "to_the_nearest_spectators_Å": ["Cl4–H(l) 3.37"], "structure_Å": "Cl1 0.00 0.00 2.84; Si2 0.92 1.59 1.78; H3 0.19 2.79 2.32; Cl4 2.78 1.75 2.81; Co(s) 1.02 1.40 -0.50; Si(s) -1.24 1.39 -0.07; Si(s) 2.14 3.33 -0.12; H(l) 2.06 4.89 3.81"}, "notes": ["Some of the clean face's values are from a cell of another width."], "run_times": ["a search for a fragment's layers with the learned potential PET-MAD (274 atoms): 5,647 s on 16 vCPUs (AMD EPYC).", "anneals by molecular dynamics, and relaxations with a learned potential, and not DFT (170 atoms): 119 s on one shared H100.", "relaxations with a learned potential, and not DFT, 2 runs (170 to 174 atoms): 1 to 2 s each on one shared H100.", "rev-vdW-DF2 relaxation of a slab in our DFT code, 9 runs (170 to 174 atoms): 358 to 820 s each on 16 vCPUs (AMD EPYC, Intel Xeon).", "rev-vdW-DF2 single point on a slab in our DFT code, with a search for lower electronic states, 4 runs (170 to 174 atoms): 102 to 1,217 s each on 16 vCPUs (AMD EPYC, Intel Xeon).", "a search for a fragment's poses with the learned potential PET-MAD (148 atoms): 962 s on 16 vCPUs (AMD EPYC).", "a search for a fragment's poses among spectators with the learned potential PET-MAD (174 atoms): 743 s on 16 vCPUs (Intel Xeon).", "r²SCAN+rVV10 single point on a slab in our DFT code, with a search for lower electronic states, 2 runs (170 to 174 atoms): 453 to 715 s each on 16 vCPUs (Intel Xeon).", "optB88-vdW single point on a slab in our DFT code, with a search for lower electronic states, 2 runs (170 to 174 atoms): 130 to 332 s each on 16 vCPUs (AMD EPYC, Intel Xeon).", "RPBE single point on a slab in our DFT code, with a search for lower electronic states, 2 runs (170 to 174 atoms): 61 to 101 s each on 16 vCPUs (AMD EPYC).", "rev-vdW-DF2 force constants of an adsorbate by finite differences in our DFT code (174 atoms): 1,517 s on 16 vCPUs (Intel Xeon)."]}